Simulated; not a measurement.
{"formula": "V2AlC", "space_group": "R-3m", "property": "relaxed structure and formation energy", "method": {"name": "r²SCAN", "program": "dft", "known_error": "On magnetic metals in our tests, it missed measured formation enthalpies by 0.08 eV per atom and volumes by 2% on average. Its competing phases and elements may have used any of our builds. Put on one zero, their energies agreed within 0.13 meV per atom in nine of ten, but about one magnetic run in fifty ended in another state."}, "notes": ["A learned potential took the relaxation's first steps, and DFT finished it. No distortion of lower symmetry was looked for, except any that an order of spins or orbitals brings, so the crystal may be unstable against one.", "In our tests the cohesive energies of 22 transition metals missed by 0.4 eV per atom on average, and a compound carries its elements' errors in proportion.", "The states at the Fermi level are averaged over about 0.1 eV.", "The formation energy is relative to bcc V, fcc Al and graphite."], "caution": "Some of these results are doubtful; see the notes after them.", "structure": {"cell": {"a": 2.889, "c": 20.07}, "sites": [["V", "6c", 0, 0, 0.2223], ["Al", "3a", 0, 0, 0], ["C", "3b", 0, 0, 0.5]], "relaxed_in": "r²SCAN", "before_relaxation": {"source": "a calculated one from the Alexandria database", "space_group": "R-3m", "cell": {"a": 2.917, "c": 20.024}, "sites": [["V", "6c", 0, 0, 0.2218], ["Al", "3a", 0, 0, 0], ["C", "3b", 0, 0, 0.5]]}}, "values": {"formation_energy_eV_per_atom": -0.496, "energy_above_hull_meV_per_atom": 95, "cohesive_energy_eV_per_atom": 5.63, "band_gap_eV": 0.0, "states_at_fermi_level_per_eV_per_atom": 0.88, "unenhanced_sommerfeld_coefficient_mJ_per_K2_per_mol_of_atoms": 2.06, "density_g_per_cm3": 4.84, "volume_Å3_per_atom": 12.09, "magnetic_order": "antiferromagnetic", "kind_of_order_is_decided_in_this_method": false, "net_moment_μB_per_formula_unit": 0.0, "dimensions_of_bonding": 3, "is_polar": false, "nearest_neighbours_Å": {"V–C": 2.01, "V–Al": 2.78}, "neighbours": {"V": "3 C at 2.01 Å, 3 Al at 2.78 Å and 9 V (3 at 2.79 and 6 at 2.89 Å)", "Al": "6 V at 2.78 Å and 6 Al at 2.89 Å [cuboctahedron]", "C": "6 V at 2.01 Å [CV₆ octahedron]"}, "lowest_mixture_of_other_formulas": [{"formula": "V12Al3C8", "space_group": "P6_3/mcm", "share_of_atoms": 0.719, "formation_energy_eV_per_atom": -0.636, "structure_is_from": "the Materials Project"}, {"formula": "VAl", "space_group": "P2_1/m", "share_of_atoms": 0.219, "formation_energy_eV_per_atom": -0.351, "structure_is_from": "OQMD"}, {"formula": "VAl3", "space_group": "I4/mmm", "share_of_atoms": 0.062, "formation_energy_eV_per_atom": -0.336, "structure_is_from": "the Materials Project"}], "energy_above_that_mixture_meV_per_atom": 59}, "measured": ["Measured on V2AlC (MAX phase, P63/mmc): Sommerfeld coefficient 2.27 mJ/(K²·mol of atoms) (low-temperature heat capacity).", "Measured on V2AlC (MAX phase): band gap 0 eV (metallic, no gap).", "Measured on V2AlC (MAX phase, P63/mmc): band gap 0 eV (a metal, no gap).", "Measured on V2AlC (211 MAX phase, P63/mmc): density 4.8 g/cm³.", "Measured on V2AlC (MAX phase, P63/mmc): density 4.87 g/cm³ (single crystal, theoretical density from lattice constants).", "Measured on AlV2C (P63/mmc): formation enthalpy -188.3 kJ/mol, or -0.4879 eV/atom (298 K, from measured equilibrium temperature).", "Measured on V2AlC (P63/mmc): formation enthalpy -188 kJ/mol (give or take 0.037, at 298 K, from a reaction's equilibrium temperature)."], "notes_on_the_results": {"notes": ["The hull is built from a list of measured and predicted phases of these elements, in the same method. Most of those were relaxed by a learned potential and then loosely by DFT, which in a few left the potential's cell as it was. Where a further search of such a phase's structure and magnetic order ended lower and lowers the hull, that result counts.", "The crystal lies 95 meV per atom above another structure of this formula, one from the Materials Project in space group P6_3/mmc. That structure has a formation energy of −0.590 eV per atom and 11.8 Å³ per atom, and is listed with 8 atoms in its primitive cell. On its own mesh of k-points, that structure's gap is zero in r²SCAN. The Materials Project or the COD lists a sample in that space group.", "The magnetic order is undecided, since the lowest states are too close to rank with confidence. DFT often gives a metal weak moments that the real one lacks, so this one's may not be real."]}, "run_times": {"relaxation_and_ground_state": ["The learned potential PET-OMat, first guess at the structure, which DFT may not use (4 atoms): 7 s on 4 vCPUs (AMD EPYC).", "r²SCAN single point, 12 runs: from 4 s (4 atoms, 722 k-points, light settings) to 16 s (8 atoms, 392 k-points, spin-polarised, light settings) on 4 vCPUs (AMD EPYC), summing to 1.8 min.", "r²SCAN single point, 2 runs (8 atoms, spin-polarised): 11 s (2,888 k-points) and 14 s (880 k-points) on 16 vCPUs (AMD EPYC).", "r²SCAN relaxation, 5 runs (spin-polarised): from 5 s (4 atoms, 1,024 k-points, 4 steps) to 20 s (4 atoms, 5,776 k-points, 5 steps) on 16 vCPUs (AMD EPYC), summing to 61 s.", "r²SCAN single point with band energies (8 atoms, 2,888 k-points, bands at 254 k-points, spin-polarised): 12 s on 16 vCPUs (AMD EPYC).", "Together these used 34 vCPU-minutes."]}}